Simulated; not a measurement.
{"formula": "Rb2PBr5", "space_group": "I4mm", "property": "effective masses", "method": {"name": "r²SCAN+rVV10 without spin–orbit coupling or phonons, as the bare bands' conductivity masses, averaged over each edge's carriers at 300 K", "program": "The DFT code and BoltzTraP2 26.3.1", "known_error": "In our tests against HSE06 with spin–orbit coupling, r²SCAN's mean masses were 8% off for the electrons of 12 semiconductors and 13% off for the holes of nine, which were mostly too light."}, "notes": ["A carrier's mass is the harmonic mean over directions.", "The distance to the next band is the least at one k-point, among the states within 0.1 eV of the edge.", "Values are capped at 50 mₑ. A heavier mass is only rough, and the interpolation's noise can make it far too light.", "Coordinates of k are in the reciprocal axes of the conventional cell.", "The remaining notes are on the crystal's structure and ground state.", "The gap of a halide in r²SCAN+rVV10 is typically 25 to 35% too narrow, by our tests."], "values": {"electron_mass_mₑ": 0.61, "electron_masses_by_direction_mₑ": {"in the ab plane": 0.51, "along c": 0.99}, "electron_density_of_states_mass_mₑ": 1.6, "effective_density_of_conduction_states_at_300_K_per_cm3": 5.3e+19, "conduction_bottom_at": "zone-boundary point k = (0.5, 0, 0.5)", "distance_to_the_next_conduction_band_eV": 0.9, "hole_mass_mₑ": 1.8, "hole_masses_by_direction_mₑ": {"in the ab plane": 1.2, "along c": "over 50"}, "hole_density_of_states_mass_mₑ": 4.9, "effective_density_of_valence_states_at_300_K_per_cm3": 2.8e+20, "valence_top_at": "zone-boundary point k = (0.5, 0.5, 0.5)", "distance_to_the_next_valence_band_eV": 0.79}, "structure": {"cell": {"a": 7.698, "c": 9.228}, "sites": [["Rb", "4b", 0, 0.5, 0], ["P", "2a", 0, 0, 0.2373], ["Br", "2a", 0, 0, 0.9942], ["Br", "8c", 0.2377, 0.2377, 0.25]], "relaxed_in": "r²SCAN+rVV10", "starting_structure": "a calculated one from the Alexandria database"}, "ground_state": {"method": "r²SCAN+rVV10", "program": "dft", "energy_above_hull_meV_per_atom": 27, "magnetic_order": "none"}, "notes_on_the_results": {"notes": ["Holes, whose edge lies at the zone-boundary point k = (0.5, 0.5, 0.5): 1.23 mₑ in the ab plane and 160 along c, with a harmonic mean of 1.84. Their density-of-states mass, with all bands and valleys, is 4.94 mₑ. At the edge's own wavevector, the next band lies 1.18 eV lower. Among the states within 0.1 eV of the edge, that vertical distance falls to about 0.79 eV."]}, "run_times": {"this_property": ["r²SCAN+rVV10 single point with band energies, 3 runs (8 atoms, 45 k-points): from 8 s (bands at 1 k-point) to 19 s (bands at 47 k-points) on 4 vCPUs (Intel Xeon), summing to 44 s.", "r²SCAN+rVV10 single point with band energies, 4 runs (8 atoms, 45 k-points): from 7 s (bands at 160 k-points) to 32 s (bands at 320 k-points) on 16 vCPUs, summing to 79 s.", "BoltzTraP2, band interpolation and Boltzmann transport (8 atoms, 2 bands, 447 irreducible k-points): 8 s on 4 vCPUs (Intel Xeon).", "Together these used 25 vCPU-minutes."]}}